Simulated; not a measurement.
{"formula": "Dy2CoGe2", "space_group": "C2/m", "property": "Bader charges", "method": {"name": "r²SCAN, with Bader's analysis of the density", "program": "our DFT code", "known_error": "In our tests on ten compounds of lanthanides with 4f in the core, our DFT code's charge on the lanthanide was 0.03 to 0.08 e higher than VASP's, and no other element's differed by more."}, "notes": ["Sites are numbered by element in the order of the structure's list, and are given only where an element's atoms differ by 0.05 e or more.", "A Bader charge is not an oxidation state: in a salt it's usually smaller, and in an alloy it also counts how the atoms share the space.", "Our own script averages the atoms' charges, and gives any maximum of the density on a bond between two like atoms of a non-metal or metalloid to those atoms.", "Electrons between the atoms, as in an electride, count as an atom's unless the density has a maximum there.", "The remaining notes are on the crystal's structure and ground state.", "Dy is calculated as trivalent, with its 4f electrons held in the core, so their moment and levels are left out. Its PAW file is pslibrary's, regenerated with an added f projector that was set by agreement with VASP.", "r²SCAN puts the magnetic metals Cr, Fe and Co too low in energy beside many of their compounds, so one that has been made can seem unstable, most of all where that element is among its competing phases.", "r²SCAN can give a metal moments that are too large, or that the real one lacks, and can choose the wrong order."], "structure": {"cell": {"a": 10.437, "b": 4.215, "c": 10.16, "beta": 118.66}, "sites": [["Dy", "4i", 0.0059, 0, 0.3329], ["Dy", "4i", 0.1852, 0, 0.1067], ["Co", "4i", 0.273, 0, 0.6312], ["Ge", "4i", 0.3464, 0, 0.4308], ["Ge", "4i", 0.4877, 0, 0.1263]], "relaxed_in": "r²SCAN", "starting_structure": "a calculated one from the Materials Project"}, "values": {"mean_charges_e": {"Dy": 1.46, "Co": -0.5, "Ge": -1.21}, "charges_of_unlike_sites_e": {"Dy1": 1.49, "Dy2": 1.43, "Ge1": -0.91, "Ge2": -1.52}, "mean_basin_volumes_Å3": {"Dy": 17.5, "Co": 16.0, "Ge": 23.5}}, "ground_state": {"method": "r²SCAN", "program": "our DFT code", "energy_above_hull_meV_per_atom": 10, "magnetic_order_without_4f_moments": "antiferromagnetic"}, "run_times": {"this_property": ["Our DFT code, r²SCAN single point with Bader charges (20 atoms, 256 k-points, spin-polarised): 2.8 min on 16 vCPUs (AMD EPYC)."]}}